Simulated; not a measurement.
{"step": "CH3NH2* → CH3NH* + H*", "face": "C54-TiSi₂(111)", "about": "Part of a network of reactions for the thermal atomic layer deposition of TiSi2 on itself. The slab was cut from the crystal at rev-vdW-DF2's lattice (a = 4.805, b = 8.267, c = 8.541 Å), and is 6.9 Å thick, with its lowest 42% of atoms held and Si outermost. In rev-vdW-DF2 it had the lowest surface energy of 26 endings of 9 low-index faces that aren't polar, each in its smallest cell, at chemical potentials midway between those of the film's equilibria with its two neighbouring solids. In rev-vdW-DF2's tests of this slab with Cl, CO and an adatom, a finer k-mesh than the energies' moved an energy of adsorption by up to 0.01 eV (1.1%), a wider cell (where the site was the same) by 0.006 eV (0.5%), and more held layers by 0.04 eV (3.5%), where the percentages are of those energies' mean size. The film is taken to be this form of the crystal, though it may grow in another, or be amorphous.", "method": "Plane-wave PAW DFT in our DFT code. rev-vdW-DF2 made the structures and vibrations, from starts that learned potentials proposed, and r²SCAN+rVV10, optB88-vdW and RPBE are single points on those structures. optB88-vdW is close kin to rev-vdW-DF2, so their agreement shows little, and RPBE has no dispersion, so it binds large fragments too weakly. A star marks what is adsorbed. Each fragment is alone in its cell on a clean face, where a film that grows is crowded and rough. Energies are electronic, with no zero-point energy unless they say so. The slab is Ti24Si48, with its lowest 30 atoms held, in a cell of 1.36 nm² by 22.5 Å, with a dipole correction. Its k-mesh is 2×2 shifted for structures and 3×3 for energies, which are extrapolated from a Gaussian smearing of 0.2 eV. Each energy had a search for lower electronic states. rev-vdW-DF2's also tested for a magnet, and the other methods have spin only where it found one. Wavenumbers are with the slab held still, so by the reduced mass the stretch of a bond to one of its atoms is too low, by up to about half where that atom is much the lighter. Reactants and products are each at their lowest found, and apart, from runs that aren't among those timed here. Free molecules and solids were relaxed in rev-vdW-DF2 too, in cells and meshes of their own, and each method has one cutoff for them and the slab. Atoms count as bonded within 1.22 times the sum of their covalent radii plus 0.1 Å, and hollows of different stacking aren't told apart.", "search": "The learned potential PET-MAD began 18 scans and 40 guesses with the bonds half made, and refined the lowest, which it also tried at 24 other places. Another learned potential climbed from 32 copies of the lowest tops. DFT tried 4 of the lowest paths, and a lower one may exist. Moves between sites and conformers are taken to be faster than the step. One calculator jumped between all these structures, which is the likely cause of any warning on its trajectory's energy.", "known_errors": ["Against 15 barriers of small molecules on Ru, Rh, Ir and NiAl, derived from measurements (three are those of functionals that match molecular beams, one of them RPBE), the mean absolute error was 0.41 eV (46% of the mean size) in rev-vdW-DF2, 0.50 (55%) in r²SCAN+rVV10, 0.35 (39%) in optB88-vdW and 0.16 (18%) in RPBE. On average rev-vdW-DF2 put the 7 from the gas 0.56 eV (77%) too low, the 5 splittings on the surface 0.29 eV (31%) too low and the 3 recombinations 0.28 eV (22%) too high. In rev-vdW-DF2, 29 differences between them of over 0.2 eV (0.87 on average) were 58% off, and 86% had the right sign. So rev-vdW-DF2 missed our pass mark (0.2 eV and 25%, with differences under 50% off and 85% right in sign). RPBE met it. Trends between faces are barely tested. No measured case had a halogen, a precursor or a large ligand, or was on Mo or a silicide.", "A random 162 steps were searched again on PET-MAD alone, about three times as hard and from another seed. In rev-vdW-DF2 its top was over 0.1 eV lower (about 14% of a typical barrier) in 24, and that much higher in 11. Only 10 of the lower ones were converged saddles that lead to the products, and those were at most 0.5 eV lower.", "As a test of the program alone, VASP made r²SCAN+rVV10 single points on the same structures for 1099 steps of smaller fragments without spin. Its barriers differed from our DFT code's by a mean 0.004 eV (0.6% of their mean size), and by at most 0.03."], "outcome": "The top is a saddle that was converged on DFT's forces, with a negative curvature along its mode. DFT relaxations from its two sides gave the structures before and after it. Those could stop at 0.05 eV/Å, so either may be a shelf and no true minimum.", "top_above_the_reactants_eV": {"rev-vdW-DF2": 0.81, "r²SCAN+rVV10": 0.85, "optB88-vdW": 0.84, "RPBE": 0.95, "range": "0.14 eV, 16% of their mean size (0.04 eV without RPBE)"}, "top_above_the_free_molecule_eV": {"rev-vdW-DF2": -0.05, "r²SCAN+rVV10": -0.08, "optB88-vdW": -0.03, "RPBE": 0.73, "range": "0.81 eV, 364% of their mean size (0.05 eV without RPBE)", "signs": "differ, but only by RPBE's"}, "reaction_energy_eV": {"rev-vdW-DF2": -0.36, "r²SCAN+rVV10": -0.39, "optB88-vdW": -0.35, "RPBE": -0.21, "range": "0.18 eV, 55% of their mean size (0.04 eV without RPBE)", "signs": "agree"}, "rates": {"about": "By transition-state theory, at kT/h over the highest in free energy of the top and the two sides, with no tunnelling, diffusion or count of equivalent paths. Where two fragments meet, a constant is per site, and is to be multiplied by both coverages. The adsorbate's atoms vibrate harmonically on a rigid slab, with imaginary modes and those under 50 cm⁻¹ raised to that, which understates the entropy of what is loosely bound.", "°C": [200, 300, 400], "forward": {"rev-vdW-DF2_zero_point_change_to_the_top_eV": -0.19, "rev-vdW-DF2_prefactor_over_the_top_at_300_°C_per_s": "3.1e+12", "log10_rate_constant_per_s": {"rev-vdW-DF2": [5.8, 7.0, 7.9], "r²SCAN+rVV10": [5.3, 6.6, 7.5], "optB88-vdW": [5.5, 6.7, 7.6], "RPBE": [4.3, 5.8, 6.8], "range": [1.5, 1.2, 1.1], "range_without_RPBE": [0.5, 0.4, 0.4]}}, "backward": {"rev-vdW-DF2_zero_point_change_to_the_top_eV": -0.04, "rev-vdW-DF2_prefactor_over_the_top_at_300_°C_per_s": "8.2e+12", "log10_rate_constant_per_s": {"rev-vdW-DF2": [0.8, 2.9, 4.4], "r²SCAN+rVV10": [0.0, 2.3, 3.9], "optB88-vdW": [0.5, 2.7, 4.3], "RPBE": [0.9, 3.0, 4.5], "range": [0.9, 0.7, 0.6], "range_without_RPBE": [0.8, 0.6, 0.5]}}, "from_the_gas": {"about": "Of an ideal gas that is trapped at every collision, and then either leaves or takes this step, on 15 sites a nm².", "collisions_per_site_and_s_at_10_Pa": [14000.0, 13000.0, 12000.0], "log10_chance_per_collision": {"rev-vdW-DF2": [-3.0, -3.1, -3.2], "r²SCAN+rVV10": [-2.6, -2.9, -3.0], "optB88-vdW": [-3.2, -3.3, -3.4], "RPBE": [-11.2, -9.9, -9.0], "range": [8.6, 7.0, 6.0], "range_without_RPBE": [0.6, 0.4, 0.4]}}}, "in_rev-vdW-DF2": {"apart": {"CH3NH2*": "N to 1 Ti", "CH3NH*": "N to 1 Si and 1 Ti", "H*": "H to 1 Si and 1 Ti"}, "along_the_path": {"before": {"eV_against_the_top_on_the_structures_mesh": -0.72, "parting_N5–H6_Å": 1.03, "bonded": "N to 1 Si"}, "top": {"eV_against_the_top_on_the_structures_mesh": 0.0, "parting_N5–H6_Å": 1.42, "bonded": "N to 1 Si and 1 Ti; H to 1 Si and 1 Ti"}, "after": {"eV_against_the_top_on_the_structures_mesh": -0.83, "parting_N5–H6_Å": 2.61, "bonded": "N to 1 Si and 1 Ti; H to 1 Si and 1 Ti"}}, "at_the_top": {"bonds_to_the_slab_Å": {"N5–Si(s)": [1.89], "N5–Ti(s)": [2.61], "H6–Si(s)": [1.86], "H6–Ti(s)": [1.99]}, "own_bonds_Å": {"C1–H2": 1.1, "C1–H3": 1.1, "C1–H4": 1.1, "C1–N5": 1.48, "N5–H7": 1.03}, "bader_charge_e": -0.54, "bader_charges_e": {"C1": 0.29, "H2": 0.03, "H3": 0.03, "H4": 0.02, "N5": -1.28, "H6": -0.01, "H7": 0.37}, "work_function_eV": {"clean": 4.68, "with_it": 4.14}, "d_band_centre_of_the_bonded_atoms_when_clean_eV": 1.13, "largest_move_of_a_slab_atom_Å": 0.15, "wavenumbers_cm-1": "1182i 105 135 174 237 371 453 722 978 987 1030 1087 1288 1379 1395 1428 1441 2932 3011 3014 3346", "structure_Å": "C1 0.00 0.00 2.19; H2 -0.52 -0.87 1.77; H3 0.98 -0.34 2.57; H4 -0.60 0.42 3.01; N5 0.20 1.01 1.13; H6 -1.17 1.14 0.79; H7 0.59 1.88 1.51; Ti(s) -0.96 2.02 -0.98; Si(s) 1.00 0.47 -0.50; Si(s) -2.63 0.32 -0.02"}}, "notes": ["No barrier was sought between the gas and its adsorbed state."], "run_times": ["a search for a fragment's poses with the learned potential PET-MAD (79 atoms): 164 s on 16 vCPUs (AMD EPYC).", "a search for a step's saddles with the learned potential PET-MAD (79 atoms): 1,117 s on 16 vCPUs (AMD EPYC).", "rev-vdW-DF2 search for a saddle and its ends in our DFT code, with the learned potential PET-MAD choosing the steps, 2 runs (79 atoms): 394 to 584 s each on 16 vCPUs (AMD EPYC).", "rev-vdW-DF2 relaxation of a slab in our DFT code (72 atoms): 25 s on 16 vCPUs (AMD EPYC).", "rev-vdW-DF2 single point on a slab in our DFT code, with a search for lower electronic states, 3 runs (72 to 79 atoms): 15 to 281 s each on 16 vCPUs (AMD EPYC).", "r²SCAN+rVV10 single point on a slab in our DFT code, with a search for lower electronic states, 2 runs (72 to 79 atoms): 68 to 120 s each on 16 vCPUs (AMD EPYC).", "optB88-vdW single point on a slab in our DFT code, with a search for lower electronic states, 2 runs (72 to 79 atoms): 23 to 43 s each on 16 vCPUs (AMD EPYC).", "RPBE single point on a slab in our DFT code, with a search for lower electronic states, 2 runs (72 to 79 atoms): 31 to 35 s each on 16 vCPUs (AMD EPYC).", "searches for saddles and their ends with a learned potential, and not DFT (79 atoms): 15 s on one shared H100.", "rev-vdW-DF2 force constants of an adsorbate by finite differences in our DFT code, 2 runs (79 atoms): 252 to 425 s each on 16 vCPUs (AMD EPYC)."]}